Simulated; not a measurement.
{"formula": "ZnS", "space_group": "P6_3mc", "property": "relaxed structure and ground state", "method": {"name": "vdW-DF3-opt2", "program": "VASP 6.6.1", "in_general": "The crystal is relaxed with density functional theory in VASP, a plane-wave PAW code, using vdW-DF3-opt2, a nonlocal van der Waals functional, with spin. DFT starts from a learned potential's guess (PET-MAD or PET-OMat) where that lies near the starting structure, and from the starting structure too where the guess goes far. A few collinear magnetic orders are tried wherever a moment survives, and the relaxation keeps the starting symmetry unless such an order lowers it. All this is at 0 K, for perfectly ordered crystals, without zero-point energy, spin–orbit coupling or a Hubbard U. VASP gives the energies, forces and stresses, and our own optimiser moves the atoms and the cell, with the stress corrected for the finite cutoff."}, "values": {"volume_Å3_per_atom": 19.69, "density_g_per_cm3": 4.11, "formation_energy_eV_per_atom": -0.853, "band_gap_eV": 2.04, "least_direct_gap_eV": 2.04, "magnetic_order": "none"}, "structure": {"cell": {"a": 3.811, "c": 6.261}, "sites": [["Zn", "2b", "1/3", "2/3", 0], ["S", "2b", "1/3", "2/3", 0.3738]], "relaxed_in": "vdW-DF3-opt2", "starting_structure": "a measured one from the Crystallography Open Database", "before_relaxation": {"space_group": "P6_3mc", "cell": {"a": 3.823, "c": 6.261}, "sites": [["Zn", "2b", "1/3", "2/3", 0], ["S", "2b", "1/3", "2/3", 0.3748]]}}, "measured": ["Measured at an unlisted temperature: a = 3.823 Å and c = 6.261 Å (Kisi and Elcombe, Acta Crystallographica C, 1989; COD 1100044). The relaxed volume is 0.6% smaller. In the measured cell, the relaxed fractional coordinates put every atom within 0.01 Å of its measured place."], "notes_on_the_results": {"notes": ["Relaxed ZnS: space group P6_3mc, 4 atoms in the primitive cell, 19.69 Å³ per atom, 4.11 g/cm³", "Neighbours: Zn has 4 S at 2.34 Å [ZnS₄ tetrahedron]. S has 4 Zn at 2.34 Å. The shortest Zn–Zn distance is 3.81 Å.", "Formation energy: −0.853 eV per atom, from hcp Zn (space group P6_3/mmc) and orthorhombic S₈ (space group Fddd).", "Magnetism: no moments survive from a start with parallel spins.", "Band gap (vdW-DF3-opt2): 2.04 eV, direct, at Γ."]}, "run_times": {"this_calculation": ["VASP, vdW-DF3-opt2 single point, 2 runs (4 atoms): 13 s (75 k-points, spin-polarised, light settings) and 19 s (320 k-points) on 16 vCPUs (AMD EPYC).", "The learned potential PET-OMat, finite-difference Hessian to precondition DFT's relaxation (4 atoms): 9 s on 4 vCPUs (AMD EPYC).", "VASP, vdW-DF3-opt2 relaxation (4 atoms, 75 k-points, 3 steps): 28 s on 16 vCPUs (AMD EPYC).", "VASP, vdW-DF3-opt2 single point with band energies (4 atoms, 144 k-points, bands at 91 k-points): 31 s on 16 vCPUs (AMD EPYC).", "Together these used 25 vCPU-minutes."]}}